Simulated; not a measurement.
{"formula": "SrAlSb", "space_group": "Pnma", "property": "electric field gradients and quadrupole couplings", "method": {"name": "r²SCAN+rVV10", "program": "dft", "known_error": "In our tests on 74 crystals, 83 quadrupole couplings of various elements lay typically 10% from the measured ones, and within 25% four times in five, though small ones can be far off."}, "notes": ["The gradients are for atoms at rest. Vzz is the tensor's principal value of largest size. A coupling is the size of eQVzz/h, for the isotope's tabulated quadrupole moment Q (Stone, IAEA, INDC(NDS)-0833, 2021).", "Spin–orbit coupling is left out, which can move the gradients at and beside Sb. In our tests it moved some heavy elements' by next to nothing, and Bi's in Bi₂Se₃ by over half."], "caution": "Some of these results are doubtful; see the notes after them.", "structure": {"cell": {"a": 8.011, "b": 4.878, "c": 9.304}, "sites": [["Sr", "4c", 0.1217, 0.25, 0.172], ["Al", "4c", 0.4937, 0.25, 0.9341], ["Sb", "4c", 0.1646, 0.25, 0.8238]], "relaxed_in": "r²SCAN+rVV10", "starting_structure": "a guess, made by putting other elements into a known structure and scaling its cell"}, "values": {"sites": {"Sr": {"Vzz_1e21_V_per_m2": 3.45, "asymmetry": 0.15, "isotope": "87Sr", "quadrupole_coupling_size_MHz": 25.5, "highest_NQR_line_MHz": 4.24}, "Al": {"Vzz_1e21_V_per_m2": 2.68, "asymmetry": 0.83, "isotope": "27Al", "quadrupole_coupling_size_MHz": 9.51, "highest_NQR_line_MHz": 2.58}, "Sb": {"Vzz_1e21_V_per_m2": 23.8, "asymmetry": 0.35, "Vzz_axis": "at 15° to its shortest bond (to Al)", "isotope": "121Sb", "quadrupole_coupling_size_MHz": 312, "highest_NQR_line_MHz": 91.5}}}, "ground_state": {"method": "r²SCAN+rVV10", "program": "dft", "energy_above_hull_meV_per_atom": 99, "magnetic_order": "none"}, "notes_on_the_results": {"notes": ["By Löwdin's projections, Sb's p orbital along the axis of Vzz holds 1.07 electrons, and the two across it 1.38 each on average. These counts move charge from anions to cations, so they compare only between sites with like neighbours, and to about 0.03 electron. In our tests such counts followed large changes of a gradient, but not always those of about 10%.", "At Sr and Al, a coarser mesh of k-points may change the gradient by up to a quarter, or by 0.04 × 10²¹ V/m² where it is small.", "Where the asymmetry is near 1, Vzz's sign and axis say little.", "The remaining notes are on the crystal's structure and ground state.", "The ground state's bands, in r²SCAN+rVV10, touch or overlap only slightly, and that functional can close a real gap."]}, "run_times": {"this_property": ["r²SCAN+rVV10 single point with electric field gradients, 2 runs (12 atoms): 14 s (240 k-points) and 16 s (540 k-points) on 16 vCPUs (AMD EPYC).", "r²SCAN+rVV10 single point (12 atoms, 240 k-points): 19 s on 16 vCPUs (AMD EPYC).", "Together these used 13 vCPU-minutes."]}}